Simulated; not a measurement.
{"formula": "Ba4B2ON4", "space_group": "Cmce", "property": "point defect", "of": {"defect": "La on Ba's site", "site": ["Ba", "8f", 0, 0.1936, 0.3065]}, "method": {"name": "r²SCAN supercell at one k-point, searched from several starting structures in PBEsol, relaxed in VASP, given its energies by single points in our DFT code, corrected for its size, and set against HSE06's band edges", "program": "VASP 6.6.1 for the supercells' structures, with our DFT code for their energies, our DFT code for the band edges and the permittivity, and pydefect 0.10.1 for the correction", "known_error": "Twenty donors' levels were 0.15 eV from measured ones on average, but the seven deeper than 0.1 eV were 0.4 off and the worst 1.4; formation energies were 0.5 eV off for Schottky and Frenkel pairs, nearly all in halides, and a like calculation of neutral oxygen vacancies was 0.8 eV off. All those tests but the oxygen vacancies' had VASP's energies for the supercells, and not our DFT code's. The cells weren't relaxed again in our DFT code, which would usually change the energies only slightly."}, "notes": ["Charges from +1 to −1 were calculated, in a supercell of 66 atoms whose images lie 10.3 Å apart. There, at one mean-value k-point, away from Γ, VASP relaxed twelve defect structures with PBEsol, and then, with r²SCAN, the best at each charge that the defect held. A relaxation stops, often at its first step in the second functional, once it is predicted to gain under 4 meV more in the first or 8 meV in the second, and that gain is counted. One that runs out of steps may have up to 50 meV left. The size correction (after Kumagai and Oba) uses a static permittivity of 16.3 to 18.0 by axis. Of two sites it is on the one that is lowest at a charge of +1, by 0.53 eV in PBEsol. Its other charges were started only there, and on another site its levels may differ.", "Where La has a partly filled d or f shell, its levels are less sure, since r²SCAN misplaces such a shell.", "The remaining notes are on the crystal's structure and ground state.", "The gap in r²SCAN is typically 20 to 30% too narrow, by our tests."], "caution": "Some of these results are doubtful; see the notes after them.", "values": {"host_band_gap_eV": 4.0, "stable_charges": [1, 0], "further_charges_may_be_stable": true, "transition_levels": [{"charges": "+1/0", "above_valence_band_eV": null, "below_conduction_band_eV": null}], "formation_energy_with_fermi_level_at_valence_band_top_eV": {"+1": -2.33, "0": null}, "formation_energy_with_fermi_level_in_mid_gap_eV": -0.33, "growth_for_these_energies": {"favours_the_defect": "most", "chemical_potentials_from_elements_at_0_K_eV": {"La": -1.0, "Ba": -0.04}, "in_equilibrium_with": ["solid Ba₃B₂N₄ from the Materials Project", "solid Ba₂O from our own calculations", "solid BaLa₂O₄ from the Materials Project"]}, "unpaired_electrons": {"+1": 0, "0": 1}}, "structure": {"cell": {"a": 15.813, "b": 7.295, "c": 7.323}, "sites": [["Ba", "8d", 0.1741, 0, 0], ["Ba", "8f", 0, 0.1936, 0.3065], ["B", "8d", 0.3623, 0, 0], ["O", "4a", 0, 0, 0], ["N", "16g", 0.1342, 0.13, 0.6289]], "relaxed_in": "r²SCAN", "starting_structure": "a measured one from the Crystallography Open Database"}, "ground_state": {"method": "r²SCAN", "program": "our DFT code", "energy_above_hull_meV_per_atom": 0, "magnetic_order": "none"}, "notes_on_the_results": {"notes": ["Aligned by the mean electrostatic potential, HSE06's valence-band top lies 0.53 eV below r²SCAN's, and its conduction-band bottom 0.27 eV above r²SCAN's, whose gap is 3.20 eV with the supercell's settings. Unless it is said below, a deep level stays put while those edges move, so its depth changes by that edge's shift.", "The formation energies and levels are from single points in our DFT code with r²SCAN, at the same k-point, on the structures that VASP relaxed: the perfect cell's and the defect's at charges of +1, 0 and −1, and also as the trapped electron distorts it. The elements' energies are our DFT code's too, as the chemical potentials are. The structures, the spins, the orbitals that decide which states count and the relaxation that follows a capture are VASP's. So are r²SCAN's own gap and band edges above.", "The charges' crossing (+1/−1) lies 3.64 eV above the valence-band top.", "At a charge of +1, it has 2 O at 2.38 Å, 6 N at 2.53 to 3.27 Å and 2 B at 2.94 Å, where Ba had 2 O at 2.65 Å, 6 N at 2.80 to 3.21 Å and 2 B at 2.96 Å. At a charge of −1, it has 2 O at 2.44 to 2.54 Å, 4 N at 2.59 to 2.87 Å and 2 B at 2.79 to 2.93 Å, where Ba had 2 O at 2.65 Å, 6 N at 2.80 to 3.21 Å and 2 B at 2.96 Å (of which 2 N are now 3.52 to 3.96 Å away). At a charge of 0 the defect has the localised electron. 35% of its orbital is on one La, with 36% in all on two Ba nearby. The La's 2 bonds to O, of 2.38 Å, lengthen by 0.03 Å, and its 6 bonds to N, of 2.53 to 3.27 Å, change by between −0.30 and +0.40 Å.", "The following capture's numbers are only for information, and aren't settled, since the energy of one of its two charges isn't. At a charge of 0 the defect can capture a hole from the valence-band top, which frees 3.35 eV. The atoms then move, by 4.0 amu^½ Å in mass-weighted distance, and give 0.67 eV to phonons, so the emission peaks at 2.68 eV. Of that relaxation, 0.30 eV is the correction for the cell's size, mostly for the ions' polarisation beyond it. The motion and its forces are only those within the cell. By the forces that set off that motion, the phonons' mean energy is 43 meV, and so the Huang–Rhys factor is 15. That makes the band 0.40 eV wide at half its height in the cold, and 0.49 eV at 300 K. The two states' parabolas cross 2.7 eV up, which is the classical barrier to capture without light. Any error in HSE06's gap passes into these energies.", "At a charge of 0 the electron settles on La, whose empty 4f levels r²SCAN puts too low, so that charge's energy and levels aren't settled. Whether a charge more negative than 0 is stable isn't known, since that turns on an energy that this method can't give.", "These numbers aren't settled, and are only for information. With the Fermi level at the valence-band top, the formation energy came out at 1.02 eV at a charge of 0 and 4.94 eV at −1. A localised carrier's energy is from an orbital of the distorted cell without it, and moves with its band edge from r²SCAN to HSE06. Counted from the valence-band top, the runs put the level (+1/0) at 3.35 eV and the level (0/−1) at 3.92 eV.", "N₂ and O₂ are taken as no richer than at 1000 K and 1 bar, and all else is at 0 K. With the Fermi level less than 2.33 eV above the valence-band top its energy is below zero, so it would form until it had pushed the Fermi level back.", "Only the nearest neighbours are listed, so longer bonds may be left out. HSE06 often makes so wide a gap too narrow, by a few tenths of an eV or, in the widest, by over 2 eV, so levels may lie further from one edge or both than is given, and one just inside the true gap may be missed. The edges' error also passes into the formation energies of charged states, and of those with a shallow or localised carrier.", "Since r²SCAN puts La's 4f levels too low, the charge of 0 may not be stable at all."]}, "run_times": {"this_property": ["Our DFT code, r²SCAN single point (22 atoms, 36 k-points): 8 s on 4 vCPUs (AMD EPYC).", "Our DFT code, HSE06 single point with band energies, 2 runs (22 atoms, 3×3×3 k-mesh): 55 s (bands at 1 k-point) and 2.9 min (bands at 2 k-points) on 16 vCPUs.", "Our DFT code, r²SCAN single point with band energies (22 atoms, 48 k-points, bands at 4 k-points): 15 s on 4 vCPUs (AMD EPYC).", "Our DFT code, r²SCAN DFPT Γ-point phonons, permittivity and Born charges with their ground state (22 atoms, 36 k-points, further k-points of its own for the field's response): 55 s on 16 vCPUs (AMD EPYC).", "pydefect, finite-size charge corrections, 20 runs: 2 to 6 s each on 4 vCPUs, summing to 66 s.", "Our DFT code, r²SCAN single point, 5 runs (66 atoms, 1 k-point): from 30 s to 58 s (spin-polarised) on 4 vCPUs (Intel Xeon), summing to 3.1 min.", "Our DFT code, r²SCAN single point with band energies (22 atoms, 48 k-points, bands at 13 k-points): 36 s on 4 vCPUs (Intel Xeon).", "Its runs, timed or not, include those on the perfect crystal, and any on an element, but not those behind its hull of competing phases."]}}